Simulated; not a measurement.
{"formula": "FeNi3P2", "space_group": "Ibam", "property": "optical response and colour of a metal", "method": {"name": "r²SCAN", "program": "dft", "known_error": "In our tests on 21 metals, its reflectance near 633 nm missed the measured one by 4 percentage points in the median, but by 19 to 28 in copper, TiN and AuAl₂, and in an earlier test by 38 in VN."}, "notes": ["The spectrum is that of independent particles, without local fields or spin–orbit coupling. The free electrons' damping isn't calculated, but taken as 0.1 eV. The transitions between bands are smeared by 0.1 eV, and their lifetimes, which would smooth peaks and dips, are left out.", "A reflectance is a flat surface's at normal incidence, and the colour is that of its mirror reflection in daylight. They and ε are means over polarisations. The film is free-standing and has that mean ε, and the sunlight is AM1.5G. The sphere is far smaller than the wavelength, and a value for a range is a mean over photon energy.", "The lowest plasmon is taken as the first energy at which ε₁ rises through zero with an ε₂ under 2, or under 5 if that zero is sharp. The strongest peak of energy loss can lie far higher. Over 8 eV ε₁ often grazes zero, so the plasmon can be many eV wide, and another zero could have counted. Its energy hasn't been tested against measurement.", "The remaining notes are on the crystal's structure and ground state.", "r²SCAN puts the magnetic metals Cr, Fe and Co too low in energy beside many of their compounds, so one that has been made can seem unstable, most of all where that element is among its competing phases."], "values": {"unscreened_plasma_energy_of_free_electrons_eV": 2.36, "least_unscreened_plasma_energy_over_polarisations_eV": 2.06, "polarisation_of_plasmon_and_onset": "along c", "lowest_plasmon_eV": 21.23, "interband_onset_eV": null, "reflectance_percent": {"450 nm": 46, "550 nm": 51, "633 nm": 53, "650 nm": 53}, "permittivity_at_633_nm": {"ε1": 1.7, "ε2": 20}, "interband_ε2": {"0.5 eV": 45, "0.75 eV": 39, "1 eV": 40, "1.25 eV": 35, "1.5 eV": 25, "2 eV": 19, "3 eV": 13, "5 eV": 7.3}, "colour_CIELAB": {"L*": 77, "a*": 0, "b*": 5, "C*": 5}, "sunlight_absorbed_by_an_opaque_piece_percent": 45, "daylight_through_a_10_nm_film_percent": 25, "width_of_hyperbolic_range_eV": 0.0, "absorption_of_a_small_sphere_in_water_um2_per_um3": {"400 to 700 nm": 16, "700 to 1350 nm": 4.6}, "mean_interband_ε2_from_800_to_2500_nm": 37}, "structure": {"cell": {"a": 4.859, "b": 11.08, "c": 4.964}, "sites": [["Fe", "4a", 0, 0, 0.25], ["Ni", "4b", 0.5, 0, 0.25], ["Ni", "8j", 0.2467, 0.3165, 0], ["P", "8j", 0.2324, 0.124, 0]], "relaxed_in": "r²SCAN", "starting_structure": "a calculated one from the Alexandria database"}, "ground_state": {"method": "r²SCAN", "program": "dft", "energy_above_hull_meV_per_atom": 67, "magnetic_order": "none"}, "notes_on_the_results": {"notes": ["The free electrons' plasma energy is 2.36 eV (2.1 along a, 2.3 along b and 2.7 along c). The plasmon is given for light polarised along c, where the crystal conducts best. That polarisation's ε₁ first rises through zero at 0.40 eV, but with an ε₂ of 55 that is too damped to count as a plasmon. The lowest zero that is sharp, or has little loss, is the plasmon at 21.23 eV.", "For light polarised along c, the ε₂ of the transitions between bands is already over 1 at 0.3 eV, the lowest energy that is looked at, so no onset is given. A clear window, in which it stays under 1 just above the plasmon, is looked for only where the plasmon lies under 5 eV.", "At 633 nm, by axis, ε is 5.6 + 21i along a, −4.2 + 19i along b and 3.6 + 19i along c. Depending on the polarisation, it reflects 51% along a, 58% along b and 50% along c, a contrast of 8 points.", "The absorption of a small sphere of it in water has no strong, clear peak between 0.5 and 5 eV, but rises to 55 μm² per μm³ by 5 eV. The sphere's plasmon needs ε₁ near −3.5 and a small ε₂.", "From 1.16 eV to 2.76 eV, ε₁ is negative for one polarisation and positive for another, and that is the widest of several such stretches. But to count as hyperbolic it has to be larger in size than ε₂ in both, and no such range is 0.05 eV wide. Within that stretch it comes nearest at 1.31 eV, where ε is 7.1 + 29i along a, −11 + 41i along b and 7.0 + 26i along c."]}, "run_times": {"this_property": ["r²SCAN single point with independent-particle optics (12 atoms, 480 k-points, 240-point k-mesh for the optics, 166 bands, k·p interpolation between the k-points): 2.7 min on 4 vCPUs (AMD EPYC)."]}}